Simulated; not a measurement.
{"formula": "Rb2LiBaCl5", "space_group": "Cmc2_1", "property": "band gap", "method": {"name": "HSE06, without phonons or spin–orbit coupling, but for the values that name the coupling", "program": "dft"}, "caution": "The crystal's structure or ground state is in some doubt; see the notes after the results.", "structure": {"cell": {"a": 4.688, "b": 17.802, "c": 11.86}, "sites": [["Rb", "4a", 0, 0.1771, 0], ["Rb", "4a", 0, 0.1695, 0.3053], ["Li", "4a", 0, 0.5058, 0.3794], ["Ba", "4a", 0, 0.0832, 0.6565], ["Cl", "4a", 0.5, -0.0419, 0.68], ["Cl", "4a", 0, 0.3669, 0.9875], ["Cl", "4a", 0, 0.362, 0.321], ["Cl", "4a", 0, 0.2548, 0.6545], ["Cl", "4a", 0.5, 0.5043, 0.9155]], "relaxed_in": "r²SCAN+rVV10", "starting_structure": "a calculated one from the Alexandria database"}, "values": {"band_gap_eV": 6.41, "gap_type": "direct", "valence_top_at": "Γ", "conduction_bottom_at": "Γ", "least_direct_gap_eV": 6.41, "band_gap_with_spin_orbit_eV": 6.39}, "ground_state": {"method": "r²SCAN+rVV10", "program": "dft", "energy_above_hull_meV_per_atom": 13, "band_gap_eV": 5.69, "magnetic_order": "none"}, "notes_on_the_results": {"notes": ["The gap with spin–orbit coupling is HSE06's, less the 0.02 eV that the coupling takes from the gap in r²SCAN on this structure.", "The remaining notes are on the crystal's structure and ground state.", "The crystal's relaxation moved far from the starting structure."], "on_the_method": {"known_error": "In our tests on 19 halides to which it gave over 6 eV, HSE06 was 2 eV narrower than the measured gap on average."}}, "run_times": {"this_property": ["HSE06 single point with band energies (18 atoms, 12 k-points, bands at 4 k-points): 46 s on 16 vCPUs (Intel Xeon).", "r²SCAN single point, 2 runs (18 atoms): 14 s (24 k-points) and 33 s (96 k-points) on 4 vCPUs (Intel Xeon).", "r²SCAN single point with band energies (18 atoms, 24 k-points, bands at 48 k-points): 19 s on 16 vCPUs (Intel Xeon).", "r²SCAN single point with band energies (18 atoms, 24 k-points, bands at 8 k-points): 18 s on 4 vCPUs (Intel Xeon).", "r²SCAN+SOC single point with band energies (18 atoms, 24 k-points, with a search for the band edges over many further k-points): 2.9 min on 16 vCPUs (Intel Xeon).", "Together these used 68 vCPU-minutes.", "Of these, the runs added for a study of the band edges with spin–orbit coupling (methods run: r²SCAN, r²SCAN+SOC) used 56 vCPU-minutes.", "A calculation may also rest on runs that weren't added for it."]}}